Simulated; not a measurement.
{"formula": "CaMg2Au4", "space_group": "Immm", "property": "orbital make-up of the electronic states", "method": {"name": "r²SCAN, with Löwdin's projections of the states", "program": "our DFT code", "known_error": "In our tests on 61 crystals, our DFT code and VASP agreed within 0.05 eV on a centre and 1 point on a share nine times in ten, but another choice of orbitals often changes a share by 10 to 60% of itself, and typically moves a centre by 0.1 eV, or by 0.3 for an early metal's d and 0.7 for a metal's p."}, "notes": ["Our DFT code projects the states on free atoms' orbitals, made orthogonal by Löwdin's method, and our own script averages over energy, so counts and shares are approximate.", "A shell's centre is the mean energy of the middle 80% of its filled states, over all its element's atoms, and its marks are the means around their 10% and 90% points. Its count includes its share of the bonds, so a formally empty shell has one too.", "Energies are from the Fermi level, and states are counted down to −12 eV. A shell may have gaps between its marks, so its centre is a mean and needn't be a level. Weight in a distant band can pull a mark far out, and the centre too.", "Densities of states are of both spins, and are converged to about 5%, except beside narrow peaks and in dips. Those at the Fermi level are averaged over about 0.1 eV, so beside a steep edge they take in its tail.", "The empty d shell of Ca is projected on for the shares, and not for the counts.", "The d shell of Ca is wide enough to take in part of the neighbours' states, so its weight at the Fermi level can be too high.", "These states are calculated without spin–orbit coupling, which would split Au 5d."], "caution": "Some of these results are doubtful; see the notes after them.", "values": {"filled_shells": {"Au 5d": {"electrons_per_atom": 9.8, "centre_eV": -4.75, "lower_mark_eV": -6.0, "upper_mark_eV": -3.4}}, "states_at_the_fermi_level_per_eV_per_atom": 0.29, "mean_states_per_eV_per_atom_in_ranges_from_the_fermi_level": {"−1.5 to 0 eV": 0.26, "−0.3 to 0 eV": 0.26, "0 to 0.3 eV": 0.35, "0 to 1.5 eV": 0.38}, "shares_at_the_fermi_level_percent": {"Ca 3d": 16, "Au 5d": 8, "the rest": 76}, "states_at_the_fermi_level_per_eV_per_atom_of_its_element": {"Ca 3d": 0.32, "Au 5d": 0.039}}, "structure": {"cell": {"a": 3.437, "b": 4.408, "c": 18.83}, "sites": [["Ca", "2a", 0, 0, 0], ["Mg", "4j", 0.5, 0, 0.3068], ["Au", "4i", 0, 0, 0.4274], ["Au", "4j", 0.5, 0, 0.163]], "relaxed_in": "r²SCAN", "starting_structure": "a calculated one from the Alexandria database"}, "ground_state": {"method": "r²SCAN", "program": "our DFT code", "energy_above_hull_meV_per_atom": 50, "magnetic_order": "none"}, "notes_on_the_results": {"notes": ["Within 1.5 eV of the Fermi level the density of states, per eV and atom and averaged over about 0.1 eV, is highest (0.43) at +0.80 eV. Within 1.5 eV of the Fermi level it is lowest (0.22) at −1.45 eV.", "The rest of the states lies in shells that aren't named, such as most elements' outer s, or in no orbital, as between the atoms. At the Fermi level it is so large that the named shells are a poor description. Most metals' empty p shells aren't projected on, so their neighbours' counts and shares take in part of that weight.", "The remaining notes are on the crystal's structure and ground state.", "Another structure of this formula, one from Alexandria in space group I4/mmm, lies 45 meV per atom below the crystal."]}, "run_times": {"this_property": ["Our DFT code, r²SCAN single point with density of states, 2 runs (7 atoms, 11×11×11 k-mesh, 19×19×19 k-mesh for the density of states): 33 to 37 s each on 16 vCPUs (AMD EPYC).", "Of these, the runs added for the analysis of the shells (methods run: r²SCAN) used 8.8 vCPU-minutes.", "Of these, the runs added for the analysis of the Fermi level (methods run: r²SCAN) used 9.9 vCPU-minutes.", "A calculation may also rest on runs that weren't added for it."]}}